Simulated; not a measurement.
{"formula": "SrSbSe2F", "space_group": "P4/nmm", "property": "optical response and colour of a metal", "method": {"name": "r²SCAN+rVV10", "program": "dft", "known_error": "In our tests on 21 metals, its reflectance near 633 nm missed the measured one by 4 percentage points in the median, but by 19 to 28 in copper, TiN and AuAl₂, and in an earlier test by 38 in VN."}, "notes": ["The spectrum is that of independent particles, without local fields or spin–orbit coupling. The free electrons' damping isn't calculated, but taken as 0.1 eV. The transitions between bands are smeared by 0.1 eV, and their lifetimes, which would smooth peaks and dips, are left out.", "A reflectance is a flat surface's at normal incidence, and the colour is that of its mirror reflection in daylight. They and ε are means over polarisations. The film is free-standing and has that mean ε, and the sunlight is AM1.5G. The sphere is far smaller than the wavelength, and a value for a range is a mean over photon energy. The dip is the lowest clear local minimum from 390 to 750 nm, and its place is only rough.", "Local fields would change ε most for light polarised perpendicular to its layers.", "The remaining notes are on the crystal's structure and ground state.", "The ground state's two gaps alone don't show whether spin–orbit coupling has inverted the bands."], "caution": "Some of these results are doubtful; see the notes after them.", "structure": {"origin_choice": 2, "cell": {"a": 4.082, "c": 14.318}, "sites": [["Sr", "2c", 0.25, 0.25, 0.099], ["Sb", "2c", 0.25, 0.25, 0.633], ["Se", "2c", 0.25, 0.25, 0.3895], ["Se", "2c", 0.25, 0.25, 0.8094], ["F", "2a", 0.75, 0.25, 0]], "relaxed_in": "r²SCAN+rVV10", "starting_structure": "a calculated one from the Materials Project"}, "values": {"unscreened_plasma_energy_of_free_electrons_eV": null, "polarisation_of_plasmon_and_onset": "none, as they are those of the mean ε", "lowest_plasmon_eV": null, "interband_onset_eV": null, "reflectance_percent": {"450 nm": 48, "550 nm": 49, "633 nm": 46, "650 nm": 46}, "permittivity_at_633_nm": {"ε1": -0.5, "ε2": 11}, "dip_in_reflectance": {"wavelength_nm": 690, "reflectance_percent": 44}, "interband_ε2": {"0.5 eV": 23, "0.75 eV": 25, "1 eV": 35, "1.25 eV": 42, "1.5 eV": 13, "2 eV": 10, "3 eV": 3.5, "5 eV": 2.5}, "plasmonic_quality_−ε1/ε2_at_633_nm": 0.05, "colour_CIELAB": {"L*": 75, "a*": -4, "b*": 0, "C*": 4}, "sunlight_absorbed_by_an_opaque_piece_percent": 50, "daylight_through_a_10_nm_film_percent": 43, "width_of_hyperbolic_range_eV": 0.19, "absorption_of_a_small_sphere_in_water_um2_per_um3": {"400 to 700 nm": 23, "700 to 1350 nm": 3.3}, "mean_interband_ε2_from_800_to_2500_nm": 29}, "ground_state": {"method": "r²SCAN+rVV10", "program": "dft", "energy_above_hull_meV_per_atom": 0, "magnetic_order": "none"}, "notes_on_the_results": {"notes": ["In this method it is a semimetal, whose few free carriers depend on how the Fermi level is smeared. Their plasma energy comes out under 0.1 eV, which is too rough to count as a value, and the plasmon gets none either.", "Up to 8 eV, the mean ε₂ of the transitions between bands has local peaks of 46 at 1.2 eV, 11 at 2.0 eV, 11 at 4.4 eV and 7.0 at 6.6 eV. It is already over 1 at 0.3 eV, the lowest energy that is looked at, so no onset is given.", "At 633 nm, by axis, ε is −4.9 + 15i across c and 8.2 + 2.9i along c. Depending on the polarisation, it reflects 56% across c and 25% along c, a contrast of 31 points.", "Between 0.5 and 5 eV, a small sphere of it in water absorbs with its most prominent peak at 4.91 eV, where its cross-section for each volume is 64 μm² per μm³ and ε is −3.1 + 4.8i for the polarisation that absorbs most. The sphere's plasmon needs ε₁ near −3.5 and a small ε₂.", "From 1.46 eV to 1.65 eV the crystal is hyperbolic: ε₁ is negative for one polarisation and positive for another, and in both larger in size than ε₂. The loss matters least at 1.56 eV, where ε is −18 + 15i across c and 9.3 + 0.20i along c. Its lower end is set by the negative ε₁, where ε is −25 + 25i across c. Its upper end is set by the negative ε₁, where ε is −11 + 11i across c.", "The remaining notes are on the crystal's structure and ground state.", "The ground state's bands, in r²SCAN+rVV10, touch or overlap only slightly, and that functional can close a real gap."]}, "run_times": {"this_property": ["r²SCAN+rVV10 single point with independent-particle optics (10 atoms, 144 k-points, 77 empty bands): 13 min on 4 vCPUs (AMD EPYC)."]}}